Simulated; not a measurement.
{"formula": "La12MgIn3", "space_group": "P4/mmm", "property": "surface energy and work function", "of": {"face": "(0 0 1)", "terminations": ["LaIn, with 2 La at 2.55 Å, LaIn at 5.07 Å, 2 La at 7.59 Å and LaIn at 10.14 Å beneath it as cut", "2 La, with LaMg at 2.58 Å beneath it as cut"]}, "method": {"name": "r²SCAN on a slab", "program": "dft", "known_error": "In our r²SCAN tests on four faces of Fe and Ni, work functions were 0.25 to 1.0 eV too low, and Fe's mean surface energy matched measurement; other magnets' are untested."}, "notes": ["The slab was started in the crystal's magnetic order, and no other was tried at the face.", "The surface stress is rough: in our test on one face of a metal, it went from 0.8 to 1.9 N/m with the mesh and the thickness.", "The cut breaks 15.3 La–In (3.58 Å) and 15.3 La–La (3.55 Å) bonds per nm², for the two new faces together.", "The slab's two sides differ, so its energy and stress are their means, and any pair of numbers is in the order of the terminations.", "The slab is bare and stoichiometric. A learned potential (PET-OMat) chose its cut and starting positions, from which r²SCAN relaxed it, with its middle held. A reconstruction may have been missed, and no other thickness was tried."], "caution": "Some of these results are doubtful; see the notes after them.", "values": {"mean_surface_energy_J_per_m2": 0.83, "work_function_eV": [2.7, 2.87], "mean_tensile_surface_stress_averaged_over_directions_N_per_m": 1.0, "outer_atoms_move_out_from_slab_middle_A": [{"La": 0.32, "In": -0.15}, {"La": 0.01}]}, "structure": {"cell": {"a": 5.106, "c": 20.274}, "sites": [["La", "1a", 0, 0, 0], ["La", "1b", 0, 0, 0.5], ["La", "2g", 0, 0, 0.2486], ["La", "4i", 0, 0.5, 0.1271], ["La", "4i", 0, 0.5, 0.3755], ["Mg", "1c", 0.5, 0.5, 0], ["In", "1d", 0.5, 0.5, 0.5], ["In", "2h", 0.5, 0.5, 0.2511]], "relaxed_in": "r²SCAN", "starting_structure": "a calculated one from the Alexandria database", "slab": {"atoms": 16, "thickness_A": 20.3, "surface_cell": {"a": 5.11, "b": 5.11, "gamma": 90.0}}}, "ground_state": {"method": "r²SCAN", "program": "dft", "energy_above_hull_meV_per_atom": 16, "magnetic_order": "ferrimagnetic", "kind_of_order_is_decided_in_this_method": false}, "notes_on_the_results": {"notes": ["Those differ slightly, which adds to the error of any difference between the runs, and can by itself fail a check.", "Another cut of this face gives 0.76 J/m², as the mean of its two sides.", "The remaining notes are on the crystal's structure and ground state.", "The magnetic order is undecided, since the lowest states are too close to rank with confidence. DFT often gives a metal weak moments that the real one lacks, so this one's may not be real."]}, "run_times": {"this_property": ["The learned potential PET-OMat, first guess at the structure, which DFT may not use (16 atoms): 11 s on 4 vCPUs (AMD EPYC).", "The learned potential PET-OMat, screening and relaxations of candidate slabs, 4 runs: from 25 s (at most 96 atoms, 1 face) to 2.7 min (at most 96 atoms, 14 faces) on 16 vCPUs, summing to 4.8 min.", "r²SCAN relaxation in a fixed cell, 4 runs (spin-polarised, cell with vacuum): from 3.2 min (16 atoms, 64 k-points, 5 steps) to 34 min (48 atoms, 16 k-points, 8 steps) on 16 vCPUs, summing to 69 min.", "r²SCAN single point, 6 runs (spin-polarised): from 89 s (16 atoms, 484 k-points) to 20 min (64 atoms, 24 k-points, cell with vacuum) on 16 vCPUs, summing to 39 min.", "r²SCAN single point (16 atoms, 552 k-points, spin-polarised): 46 min on 16 vCPUs (Intel Xeon).", "Together these used 42 vCPU-hours.", "These runs were for 4 cuts of its faces together."]}}